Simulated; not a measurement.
{"formula": "BaIrGe2", "space_group": "Cmcm", "property": "Mössbauer parameters", "of": {"nucleus": "193Ir"}, "method": {"name": "r²SCAN", "program": "dft", "known_error": "These runs use's own PAW data, which differ from the ground state's."}, "notes": ["Spin–orbit coupling is left out, which can move the gradients at and beside Ir. In our tests it moved some heavy elements' by next to nothing, and Bi's in Bi₂Se₃ by over half."], "values": {"sites": {"Ir": {"isomer_shift_mm_per_s": 0.26, "quadrupole_splitting_mm_per_s": 2.58, "Vzz_1e21_V_per_m2": 16.1, "asymmetry": 0.51, "Vzz_axis": "along b"}}}, "structure": {"cell": {"a": 4.115, "b": 12.499, "c": 7.131}, "sites": [["Ba", "4c", 0, 0.055, 0.25], ["Ir", "4c", 0, 0.7834, 0.25], ["Ge", "8f", 0, 0.3254, 0.0522]], "relaxed_in": "r²SCAN", "starting_structure": "a calculated one from the Alexandria database"}, "ground_state": {"method": "r²SCAN", "program": "dft", "energy_above_hull_meV_per_atom": 62, "magnetic_order": "none"}, "notes_on_the_results": {"notes": ["The parameters are for atoms at rest. Velocities are for the γ ray of 73 keV. The splitting has the sign of eQVzz, for the ground level's tabulated quadrupole moment Q of +751 mb (Stone, IAEA, INDC(NDS)-0833, 2021).", "By Löwdin's projections in the DFT code, Ir's d orbitals hold 8.11 electrons, and dxy + dx²−y² − (dxz + dyz)/2 − dz² is −0.18, with z along the axis of Vzz. These counts move charge from anions to cations, so they compare only between sites with like neighbours, and to about 0.03 electron. A positive imbalance makes Vzz more positive, but uneven p orbitals, which aren't counted, often outweigh it.", "The isomer shift is against Ir metal, from the density at the nucleus by a straight line that is fitted to the measured shifts of 7 sites. So few sites make the known error itself unsure, and five of them are complex ions, which we calculated in salts of our own choice."]}, "run_times": {"this_property": ["r²SCAN single point with electric field gradients (8 atoms, 2,240 k-points): 2.0 min on 4 vCPUs (Intel Xeon).", "r²SCAN single point with electric field gradients on a coarser k-mesh as a check (8 atoms, 1,120 k-points): 56 s on 4 vCPUs (Intel Xeon).", "r²SCAN single point (8 atoms, 480 k-points): 33 s on 4 vCPUs (AMD EPYC).", "Together these used 14 vCPU-minutes."]}}